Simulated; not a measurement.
{"formula": "TiCrFeGa", "space_group": "F-43m", "property": "band gap", "method": {"name": "HSE06, without phonons or spin–orbit coupling", "program": "dft", "known_error": "In our tests on 44 magnetic insulators of 3d metals, HSE06 missed the measured gap, mostly an edge of absorption, by 0.7 eV on average, and was usually too wide."}, "notes": ["The least direct gap is taken within one spin.", "HSE06 can open a false gap in a magnetic chalcogenide, pnictide or intermetallic compound of V, Cr, Fe, Co or Ni that is really a metal, or make a real gap far too wide: in one of our tests three times the measured one.", "The remaining notes are on the crystal's structure and ground state.", "r²SCAN puts the magnetic metals Cr, Fe and Co too low in energy beside many of their compounds, so one that has been made can seem unstable, most of all where that element is among its competing phases.", "r²SCAN can choose the wrong magnetic order, or give one to a crystal that really has none."], "caution": "Some of these results are doubtful; see the notes after them.", "structure": {"cell": {"a": 5.953}, "sites": [["Ti", "4a", 0, 0, 0], ["Cr", "4c", 0.25, 0.25, 0.25], ["Fe", "4d", 0.75, 0.75, 0.75], ["Ga", "4b", 0.5, 0.5, 0.5]], "relaxed_in": "r²SCAN", "starting_structure": "a calculated one from the Open Quantum Materials Database"}, "values": {"band_gap_eV": 0.91, "gap_type": "between opposite spins", "valence_top_at": "Γ", "conduction_bottom_at": "X", "least_direct_gap_eV": 1.92, "least_direct_gap_at": "Γ"}, "ground_state": {"method": "r²SCAN", "program": "dft", "energy_above_hull_meV_per_atom": 58, "band_gap_eV": 0.24, "magnetic_order": "ferromagnetic"}, "notes_on_the_results": {"notes": ["The valence top is in the majority spin, and the conduction bottom in the other.", "The moments change markedly in HSE06: one on Fe is 0.90 μB, against 0.10 μB in r²SCAN.", "The remaining notes are on the crystal's structure and ground state.", "Calculated moments can open a gap as narrow as this crystal's in one that is really a metal, as r²SCAN's do in TaSe₂, though a real gap may also be wider."]}, "run_times": {"this_property": ["HSE06 single point with band energies (4 atoms, 5×5×5 k-mesh, bands at 4 k-points, spin-polarised): 17 s on 16 vCPUs (AMD EPYC).", "HSE06 single point (4 atoms, 5×5×5 k-mesh, spin-polarised): 13 s on 16 vCPUs (AMD EPYC).", "Together these used 8.0 vCPU-minutes."]}}